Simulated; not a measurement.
{"formula": "SiB3", "space_group": "Imma", "property": "vacancy", "of": {"defect": "B vacancy", "site": ["B", "8h", 0, 0.0744, 0.2764], "charge": 0}, "method": {"name": "r²SCAN supercell, relaxed in a fixed cell", "program": "dft", "known_error": "In 25 pure metals the vacancy's energy was 0.3 eV from the measured one on average and up to 1.1 eV off, and five vacancies other than O's in compounds with a gap were 0.2 to 1.1 eV too low; no alloy or metallic compound was checked, and of magnetic compounds only two oxides, whose O vacancies were 0.3 and 0.9 eV too high."}, "notes": ["It is in a supercell of 128 atoms that repeats every 10.4 Å.", "In the compound the chemical potential of B is at most its element's, and wherever it is lower, the vacancy costs less by as much.", "Only the neutral defect was calculated, though in a crystal with a gap a charged one may cost less.", "An element's sites are numbered in the order in which the structure lists them.", "The remaining notes are on the crystal's structure and ground state.", "The gap in r²SCAN is typically 20 to 30% too narrow, by our tests."], "values": {"formation_energy_with_its_atom_put_in_its_element_eV": 3.26, "the_same_with_no_atom_moved_eV": 5.06, "element_as": "α-rhombohedral B (space group R-3m)", "change_of_net_moment_muB": 1.0}, "structure": {"cell": {"a": 8.364, "b": 12.555, "c": 6.205}, "sites": [["Si", "8h", 0, 0.1546, 0.0025], ["Si", "8i", 0.2315, 0.25, 0.5637], ["B", "8h", 0, 0.0691, 0.7287], ["B", "8h", 0, 0.0744, 0.2764], ["B", "16j", 0.1107, 0.1126, 0.5027], ["B", "16j", 0.1749, 0.0016, 0.3447]], "relaxed_in": "r²SCAN", "starting_structure": "a calculated one from the Materials Project"}, "ground_state": {"method": "r²SCAN", "program": "dft", "energy_above_hull_meV_per_atom": 0, "magnetic_order": "none"}, "notes_on_the_results": {"notes": ["Of the sites that DFT relaxed, the cheapest is B2.", "Relaxing moves the nearest atoms: 5 B by 0.01 Å outwards on average; 1 Si by 1.41 Å inwards. The distances that shorten by 0.4 Å or more, to under 3.6 Å, are 5 B–Si from 3.25 to 2.10 Å, 2 B–Si from 3.46 to 2.99 Å, 1 Si–Si from 3.88 to 3.41 Å, 3 B–Si from 4.64 to 3.28 Å and 2 B–Si from 4.73 to 3.38 Å.", "The crystal's gap in r²SCAN is 1.54 eV, and the vacancy leaves 1.0 empty states in it, about 0.4 eV above the valence band.", "A learned potential (PET-OMat) gave DFT its first guesses, and found no other low minimum by pushing the atoms around this vacancy. Also relaxed: B3, 0.96 eV higher (its largest move is B's 0.28 Å and its tightest new contact is B–B at 2.35 Å); B2 from the undistorted crystal, 1.32 eV higher (its largest move is B's 0.24 Å and its highest filled level lies about 0.5 eV above the valence band). Further sites were relaxed only with that potential, which puts B1 and B4 higher, though it can misrank them."]}, "run_times": {"this_property": ["The learned potential PET-OMat, relaxations of a supercell with a vacancy (127 atoms, 4 defect positions): 1.9 min on 16 vCPUs (Intel Xeon).", "r²SCAN relaxation in a fixed cell, 7 runs (8 k-points): from 2.7 min (128 atoms, 5 steps) to 4.8 min (127 atoms, 10 steps) on 16 vCPUs, summing to 26 min.", "r²SCAN single point, 11 runs: from 4 s (32 atoms, 32 k-points) to 3.2 min (127 atoms, 8 k-points, spin-polarised) on 16 vCPUs, summing to 17 min.", "Together these used 12 vCPU-hours.", "Its runs, timed or not, include those on the perfect crystal, but not any shared ones behind its element's energy."]}}